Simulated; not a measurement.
{"conductor": "Ni (fcc)", "space_group": "Fm-3m (225)", "shape": "a free-standing (111) film", "atoms_in_the_bare_cut's_repeat": "Ni5", "nominal_thickness_nm_at_PBEsol's_lattice": 1.0, "series": ["The (111) films of Ni (fcc)", "Conductors' bare films of about 1.15 nm in thickness"], "about": "The ballistic conductance counts the channels that are open along the current, with the atoms at rest. It's the most that this perfect periodic structure could pass, with ideal contacts, and isn't a resistivity: a real line conducts far less once it's longer than a mean free path, and roughness can scatter its surface's states most.", "method": "Plane-wave PAW DFT in VASP, in PBEsol, r²SCAN and RPBE, at 450 eV, with the datasets Ni, about 15 Å of vacuum and no dipole correction. The structure is PBEsol's, and in r²SCAN and RPBE it's scaled evenly to that method's own bulk volume, without being relaxed again. The self-consistent run, which gives the work function, has a Gaussian smearing of 0.06 eV, and k-points that span 60 Å or more. In its fixed potential we took the bands and their slopes at 980 k-points in PBEsol, on a mesh that is 2 times as fine near the Fermi level. Our own script then continued each level linearly across its cell of that mesh, found the chemical potential at 300 K, and averaged the number of open channels over the electrons' energies. The bulk's values are calculated likewise, along the same direction. The nominal thickness is that of a layer that holds the conductor's atoms at the bulk's mean volume for an atom. The excess energy is at 0 K, over as much of the bulk crystal as its atoms make. 1 fΩ m² is 10⁻¹⁵ Ω m², and one quantum is 77.5 µS.", "structure_found_by": "It's a flat cut through the crystal. It keeps PBEsol's bulk lattice along its plane, in the shortest repeat. PBEsol relaxed all its atoms, both as cut and from a shaken start with no symmetry. The shaken one ended no lower, to within 4 meV, so PBEsol then relaxed the other. Longer repeats and other packings weren't searched, so it needn't be the lowest form, and a real film might reconstruct or break up. PBEsol's relaxation has 0.1 eV of smearing, and k-points that span 40 Å or more. With those it also tried a start with parallel moments and one with mixed signs. As in the bulk, it was relaxed with moments, and the lowest state was kept. The other methods start from its moments. Each method's final run also started from larger moments, whose state is taken, with no further relaxation, if it's over 3 meV lower. Another magnetic order may be lower still.", "tests": "Our sums gave free electrons' exact conductance within 1% in one, two and three dimensions, but they can miscount at a node or a small gap, usually upwards, unless the mesh there is very fine. Several metals' bulk conductances are within about 1% of those that a second code, our DFT code, gave by another method, and CoSi's and CuAl2's within 3%. A finer mesh moved most tested bulks' by at most about 1%. In seven films, of Cu, Ru, Mo, NiAl, MoP, CoSi and NbAs, a cutoff of 600 eV, 5 Å more vacuum, denser k-points or a finer mesh for the bands moved r²SCAN's conductance by at most 1.1%, its excess energy by 0.4% and its work function by 0.03 eV (0.7%). ", "lab_check": "The conductance hasn't been checked against measurements. The work functions missed our check, on 24 clean faces of ten elements, in films of 1.5 nm or more, against Derry, Kern and Worth's recommended values (as arXiv:1902.07811 quotes them). On average r²SCAN's were 0.28 eV (5.9%) off, PBEsol's 0.20 eV (4.2%) and RPBE's 0.41 eV (8.7%), mostly too low, where our mark was 5%. Their changes between faces were 38 to 43% off, against a mark of 35%, though about 89% had the right sign.", "results": {"PBEsol": {"ballistic_conductance_along": {"[10-1]": {"in_quanta_of_2e2_over_h_per_nm_of_width": 21.2, "per_area_of_the_cross_section_per_fOhm_m2": 1.64, "the_bulk's_per_fOhm_m2": 1.9, "over_the_bulk's": 0.862, "quanta_with_the_chemical_potential_shifted_by_eV": {"-0.2": 20.9, "-0.1": 21.2, "+0.1": 22.2, "+0.2": 20.5}, "percent_in_the_up_spin": 33, "conductivity_over_the_bulk's_if_all_states_had_one_lifetime": 0.842}, "[1-21]": {"in_quanta_of_2e2_over_h_per_nm_of_width": 20.2, "per_area_of_the_cross_section_per_fOhm_m2": 1.57, "the_bulk's_per_fOhm_m2": 1.9, "over_the_bulk's": 0.828, "quanta_with_the_chemical_potential_shifted_by_eV": {"-0.2": 19.9, "-0.1": 20.2, "+0.1": 21.2, "+0.2": 19.3}, "percent_in_the_up_spin": 32, "conductivity_over_the_bulk's_if_all_states_had_one_lifetime": 0.842}}, "density_of_states_at_the_chemical_potential_per_eV_and_atom_of_the_conductor": 1.75, "the_bulk's_density_of_states": 1.67, "work_function_eV": 5.21, "excess_energy_eV_per_atom": 0.297, "excess_energy_per_nominal_surface_J_m2": 2.29, "moments_in_the_atoms'_spheres_muB": {"least": 0.63, "most": 0.65, "sum": 3.23}}, "r²SCAN": {"lengths_scaled_by": 1.0049, "ballistic_conductance_along": {"[10-1]": {"in_quanta_of_2e2_over_h_per_nm_of_width": 19.4, "per_area_of_the_cross_section_per_fOhm_m2": 1.5, "the_bulk's_per_fOhm_m2": 1.7, "over_the_bulk's": 0.883, "quanta_with_the_chemical_potential_shifted_by_eV": {"-0.2": 18.5, "-0.1": 19.1, "+0.1": 19.7, "+0.2": 20.1}, "percent_in_the_up_spin": 39, "conductivity_over_the_bulk's_if_all_states_had_one_lifetime": 0.954}, "[1-21]": {"in_quanta_of_2e2_over_h_per_nm_of_width": 18.3, "per_area_of_the_cross_section_per_fOhm_m2": 1.41, "the_bulk's_per_fOhm_m2": 1.68, "over_the_bulk's": 0.843, "quanta_with_the_chemical_potential_shifted_by_eV": {"-0.2": 17.4, "-0.1": 18.0, "+0.1": 18.6, "+0.2": 18.8}, "percent_in_the_up_spin": 38, "conductivity_over_the_bulk's_if_all_states_had_one_lifetime": 0.954}}, "density_of_states_at_the_chemical_potential_per_eV_and_atom_of_the_conductor": 1.03, "the_bulk's_density_of_states": 1.2, "work_function_eV": 4.85, "excess_energy_eV_per_atom": 0.273, "excess_energy_per_nominal_surface_J_m2": 2.09, "moments_in_the_atoms'_spheres_muB": {"least": 0.69, "most": 0.81, "sum": 3.89}}, "RPBE": {"lengths_scaled_by": 1.026, "ballistic_conductance_along": {"[10-1]": {"in_quanta_of_2e2_over_h_per_nm_of_width": 20.7, "per_area_of_the_cross_section_per_fOhm_m2": 1.56, "the_bulk's_per_fOhm_m2": 1.74, "over_the_bulk's": 0.896, "quanta_with_the_chemical_potential_shifted_by_eV": {"-0.2": 19.6, "-0.1": 20.5, "+0.1": 21.7, "+0.2": 19.8}, "percent_in_the_up_spin": 33, "conductivity_over_the_bulk's_if_all_states_had_one_lifetime": 0.881}, "[1-21]": {"in_quanta_of_2e2_over_h_per_nm_of_width": 19.7, "per_area_of_the_cross_section_per_fOhm_m2": 1.49, "the_bulk's_per_fOhm_m2": 1.73, "over_the_bulk's": 0.858, "quanta_with_the_chemical_potential_shifted_by_eV": {"-0.2": 18.6, "-0.1": 19.5, "+0.1": 20.6, "+0.2": 18.6}, "percent_in_the_up_spin": 32, "conductivity_over_the_bulk's_if_all_states_had_one_lifetime": 0.881}}, "density_of_states_at_the_chemical_potential_per_eV_and_atom_of_the_conductor": 1.8, "the_bulk's_density_of_states": 1.73, "work_function_eV": 4.81, "excess_energy_eV_per_atom": 0.229, "excess_energy_per_nominal_surface_J_m2": 1.68, "moments_in_the_atoms'_spheres_muB": {"least": 0.66, "most": 0.68, "sum": 3.38}}}, "agreement_on_the_conductance_per_area": {"[10-1]": {"range_across_methods_as_percent_of_their_mean": 9, "it_is": "below the bulk's in every method"}, "[1-21]": {"range_across_methods_as_percent_of_their_mean": 10, "it_is": "below the bulk's in every method"}}, "inside_the_film": {"about": "In PBEsol. The shares of the conductance along [10-1] weigh each state by its projections on the atoms' spheres, which favour d orbitals.", "layers": 5, "spacings_of_the_top_layers_in_the_bulk_and_here_A": [[1.999, 1.974], [1.999, 1.999], [1.999, 1.999]], "percent_of_the_conductance_by_layer_from_the_top": [["Ni", 21.7], ["Ni", 19.6], ["Ni", 17.4], ["Ni", 19.6], ["Ni", 21.7]]}, "structure_in_PBEsol": {"repeat_A": [[2.4478, 0.0, 0.0], [1.2239, 2.1198, 0.0]], "currents'_directions": {"[10-1]": [1.0, 0.0, 0.0], "[1-21]": [0.0, -1.0, 0.0]}, "atoms_A": [["Ni", 1.224, 0.707, 7.527], ["Ni", 0.0, 0.0, 9.501], ["Ni", 2.448, 1.413, 11.5], ["Ni", 1.224, 0.707, 13.499], ["Ni", 0.0, 0.0, 15.473]], "their_moments_muB": [0.66, 0.66, 0.62, 0.66, 0.66]}, "run_times": ["PBEsol relaxation of a bulk crystal, in VASP, 2 runs (1 atoms): 11 to 24 s each on 16 vCPUs (AMD EPYC, Intel Xeon).", "PBEsol bands of a bulk crystal, in VASP (1 atoms): 44 s on 16 vCPUs (AMD EPYC).", "r²SCAN relaxation of a bulk crystal, in VASP, 2 runs (1 atoms): 54 to 55 s each on 16 vCPUs (AMD EPYC, Intel Xeon).", "r²SCAN bands of a bulk crystal, in VASP (1 atoms): 229 s on 16 vCPUs (AMD EPYC).", "RPBE relaxation of a bulk crystal, in VASP, 2 runs (1 atoms): 16 to 18 s each on 16 vCPUs (AMD EPYC, Intel Xeon).", "RPBE bands of a bulk crystal, in VASP (1 atoms): 101 s on 16 vCPUs (AMD EPYC).", "PBEsol relaxation of a film, in VASP, 3 runs (5 atoms): 45 to 368 s each on 16 vCPUs (AMD EPYC, Intel Xeon).", "PBEsol single point of a film, in VASP, 3 runs (5 atoms): 105 to 158 s each on 16 vCPUs (AMD EPYC, Intel Xeon).", "PBEsol bands of a film, in VASP (5 atoms): 669 s on 16 vCPUs (AMD EPYC).", "PBEsol single point of a bulk crystal, in VASP (1 atoms): 68 s on 16 vCPUs (AMD EPYC).", "r²SCAN bands of a film, in VASP (5 atoms): 1,664 s on 16 vCPUs (AMD EPYC).", "r²SCAN single point of a film, in VASP (5 atoms): 308 s on 16 vCPUs (Intel Xeon).", "r²SCAN single point of a bulk crystal, in VASP (1 atoms): 268 s on 16 vCPUs (AMD EPYC).", "RPBE bands of a film, in VASP (5 atoms): 548 s on 16 vCPUs (Intel Xeon).", "RPBE single point of a film, in VASP (5 atoms): 136 s on 16 vCPUs (Intel Xeon).", "RPBE single point of a bulk crystal, in VASP (1 atoms): 100 s on 16 vCPUs (AMD EPYC)."]}